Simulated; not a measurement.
{"formula": "Mg2AgAu3", "space_group": "C2/m", "property": "optical response and colour of a metal", "method": {"name": "r²SCAN", "program": "dft", "known_error": "In our tests on 21 metals, its reflectance near 633 nm missed the measured one by 4 percentage points in the median, but by 19 to 28 in copper, TiN and AuAl₂, and in an earlier test by 38 in VN."}, "notes": ["The spectrum is that of independent particles, without local fields or spin–orbit coupling. The free electrons' damping isn't calculated, but taken as 0.1 eV. The transitions between bands are smeared by 0.1 eV, and their lifetimes, which would smooth peaks and dips, are left out.", "A reflectance is a flat surface's at normal incidence, and the colour is that of its mirror reflection in daylight. They and ε are means over polarisations. The film is free-standing and has that mean ε, and the sunlight is AM1.5G. The sphere is far smaller than the wavelength, and a value for a range is a mean over photon energy.", "r²SCAN puts the filled d bands of Au too high, so any transitions from them begin too low, in a true metal by some tenths of an eV.", "The lowest plasmon is taken as the first energy at which ε₁ rises through zero with an ε₂ under 2, or under 5 if that zero is sharp."], "caution": "The crystal's structure or ground state is in some doubt; see the notes after the results.", "values": {"unscreened_plasma_energy_of_free_electrons_eV": 6.21, "least_unscreened_plasma_energy_over_polarisations_eV": 5.87, "polarisation_of_plasmon_and_onset": "none, as they are those of the mean ε", "lowest_plasmon_eV": null, "interband_onset_eV": null, "reflectance_percent": {"450 nm": 66, "550 nm": 70, "633 nm": 76, "650 nm": 76}, "permittivity_at_633_nm": {"ε1": -16, "ε2": 13}, "interband_ε2": {"0.5 eV": 80, "0.75 eV": 60, "1 eV": 47, "1.25 eV": 29, "1.5 eV": 23, "2 eV": 12, "3 eV": 7.4, "5 eV": 3.7}, "plasmonic_quality_−ε1/ε2_at_633_nm": 1.2, "colour_CIELAB": {"L*": 87, "a*": 2, "b*": 4, "C*": 5}, "sunlight_absorbed_by_an_opaque_piece_percent": 24, "daylight_through_a_10_nm_film_percent": 30, "width_of_hyperbolic_range_eV": 0.0, "absorption_of_a_small_sphere_in_water_um2_per_um3": {"400 to 700 nm": 19, "700 to 1350 nm": 2.8}, "mean_interband_ε2_from_800_to_2500_nm": 45}, "structure": {"cell": {"a": 14.926, "b": 4.066, "c": 8.43, "beta": 124.29}, "sites": [["Mg", "4i", 0.0819, 0, 0.4252], ["Mg", "4i", 0.2529, 0, 0.8623], ["Ag", "4i", 0.4181, 0, 0.2987], ["Au", "4i", 0.0993, 0, 0.9588], ["Au", "4i", 0.2609, 0, 0.3835], ["Au", "4i", 0.4208, 0, 0.8012]], "relaxed_in": "r²SCAN", "starting_structure": "a calculated one from the Alexandria database"}, "ground_state": {"method": "r²SCAN", "program": "dft", "energy_above_hull_meV_per_atom": 74, "magnetic_order": "none"}, "notes_on_the_results": {"notes": ["The free electrons' plasma energy is 6.21 eV (6.5 at 45° from c, 6.2 along b and 5.9 at 11° from a). The mean ε₁ first rises through zero at 8.31 eV, but with an ε₂ of 2.2 that is too damped to count as a plasmon. With such a loss a zero counts only if its width is under a fifth of its energy, and this one's width is more than that energy. The mean ε has no plasmon up to 21 eV.", "The mean ε₂ of the transitions between bands is already over 1 at 0.3 eV, the lowest energy that is looked at, so no onset is given.", "At 633 nm, depending on the polarisation, the reflectance runs from 73 to 80%, a contrast of 6 points by the unrounded values.", "The absorption of a small sphere of it in water has no strong, clear peak between 0.5 and 5 eV, but rises to 112 μm² per μm³ by 5 eV. The sphere's plasmon needs ε₁ near −3.5 and a small ε₂.", "The remaining notes are on the crystal's structure and ground state.", "Another structure of this formula, one from Alexandria in space group P4/mmm, lies 64 meV per atom below the crystal."]}, "run_times": {"this_property": ["r²SCAN single point with independent-particle optics (12 atoms, 288 k-points, 144-point k-mesh for the optics, 161 bands, k·p interpolation between the k-points): 72 s on 16 vCPUs (Intel Xeon)."]}}